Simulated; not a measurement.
{"formula": "U3Au3Sn4", "space_group": "I-43d", "property": "a calculation that gave no result", "of": {"calculation": "a calculation of field gradients", "settings": {"element": "Au", "spin_orbit": false}}, "method": {"name": "a calculation of field gradients, for the crystal as relaxed in r²SCAN", "program": "dft"}, "notes": ["The remaining notes are on the crystal's structure and ground state.", "A partly filled 5f shell has several states in r²SCAN, and a calculation can end in one that is up to 0.1 eV per atom above the lowest, with another gap and another ranking of the magnetic orders. In our tests, r²SCAN's volumes for metals with moments on uranium ran from 4% too small to 7% too large.", "DFT can miss strong correlation in the 5f bands of uranium, so the real states at the Fermi level may be quite different.", "r²SCAN can give a metal moments that are too large, or that the real one lacks, and can choose the wrong order."], "caution": "The crystal's structure or ground state is in some doubt; see the notes after the results.", "structure": {"cell": {"a": 9.988}, "sites": [["U", "12a", 0.375, 0, 0.25], ["Au", "12b", 0.875, 0, 0.25], ["Sn", "16c", 0.0879, 0.0879, 0.0879]], "relaxed_in": "r²SCAN", "starting_structure": "a calculated one from the Materials Project"}, "ground_state": {"method": "r²SCAN", "program": "dft", "energy_above_hull_meV_per_atom": 0, "magnetic_order": "antiferromagnetic"}, "notes_on_the_results": {"notes": ["It was stopped before it finished.", "The remaining notes are on the crystal's structure and ground state.", "The ground state's moments on uranium are the spins alone, without the orbital moments that spin–orbit coupling brings. The real moments on uranium, and their order, may be quite different, and in many such metals they vanish.", "A distortion to a lower symmetry strains the crystal by up to 0.7% and shifts atoms by up to 0.02 Å, which is averaged out in the structure that is given."]}, "run_times": {"this_calculation": ["r²SCAN single point with electric field gradients, with its SCF unconverged, 2 runs (20 atoms, spin-polarised, 800 eV cutoff): 69 min (192 k-points) and 3.2 h (490 k-points) on 32 vCPUs.", "r²SCAN single point with electric field gradients (20 atoms, 192 k-points, spin-polarised, 800 eV cutoff): 2.5 h on 32 vCPUs (AMD EPYC).", "r²SCAN single point with electric field gradients, out of memory (20 atoms, 490 k-points, spin-polarised, 800 eV cutoff): 10 s on 16 vCPUs (AMD EPYC).", "r²SCAN single point with electric field gradients, out of memory (20 atoms, 490 k-points, spin-polarised, 800 eV cutoff): 7 s on 32 vCPUs (AMD EPYC).", "Together these used 220 vCPU-hours."]}}